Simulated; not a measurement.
{"formula": "LiPu2F8", "space_group": "C2/m", "property": "magnetic ground state among collinear orders", "method": {"name": "r²SCAN", "program": "dft", "known_error": "On compounds of Ce, Yb and the actinides in our tests, it told rightly whether a magnet has a net moment or is an antiferromagnet in 29 of 41, and gave moments to 30 of 43 that have no magnetic order."}, "notes": ["The moments are spins alone, and a site's is that within a sphere whose radius is about 0.4 of its atom's shortest bond.", "The values with spin–orbit coupling rest on a further run, with no atom moved and the spins started along c. All the others leave it out. A small change in an actinide's spin doesn't show that the coupling matters little.", "A partly filled 5f shell has several states in r²SCAN, and a calculation can end in one that is up to 0.1 eV per atom above the lowest, with another gap and another ranking of the magnetic orders.", "The moments on plutonium are the spins alone, without the orbital moment, which opposes the spin and is usually as large or larger. The real moments on plutonium, and their order, may be quite different, or they may vanish.", "r²SCAN can give a metal moments that are too large, or that the real one lacks, and can choose the wrong order."], "caution": "Some of these results are doubtful; see the notes after them.", "structure": {"cell": {"a": 10.488, "b": 7.305, "c": 4.1, "beta": 112.03}, "sites": [["Li", "2a", 0, 0, 0], ["Pu", "4i", 0.3124, 0, 0.5664], ["F", "4i", 0.1924, 0, 0.9441], ["F", "4i", 0.437, 0, 0.1891], ["F", "8j", 0.1211, 0.1947, 0.3562]], "relaxed_in": "r²SCAN", "starting_structure": "a calculated one from the Alexandria database"}, "values": {"magnetic_order": "antiferromagnetic", "kind_of_order_is_decided_in_this_method": false, "net_moment_μB_per_formula_unit": 0.0, "site_moments_μB": {"Pu": [4.05, -4.05]}, "with_spin_orbit": {"sizes_of_spin_moments_μB": {"Pu": 3.9}}, "without_it_on_the_same_k_points": {"sizes_of_spin_moments_μB": {"Pu": 4.05}}, "list_of_orders": [{"order": "parallel spins", "energy_meV_per_magnetic_atom": 0}, {"order": "spins opposed in none of the Pu–Pu pairs at 3.85 Å, none at 4.07 Å and all at 4.19 Å", "energy_meV_per_magnetic_atom": 1.3}, {"order": "spins opposed in none of the Pu–Pu pairs at 3.85 Å, all at 4.07 Å and none at 4.19 Å", "energy_meV_per_magnetic_atom": 1.5}, {"order": "spins opposed in none of the Pu–Pu pairs at 3.85 Å, all at 4.07 Å and all at 4.19 Å", "energy_meV_per_magnetic_atom": 1.6}, {"order": "the ground state's order (spins opposed in all of the Pu–Pu pairs at 3.85 Å, none at 4.07 Å and none at 4.19 Å)", "energy_meV_per_magnetic_atom": 7.2}]}, "ground_state": {"method": "r²SCAN", "program": "dft", "energy_above_hull_meV_per_atom": 12}, "notes_on_the_results": {"notes": ["By their coarse meshes of k-points, the list's energies can be several meV off.", "The magnetic order is undecided, since the lowest states are too close to rank with confidence. One of them has a net moment of 9.0 μB per formula unit, and the values are for another. Spins are opposed in all of the Pu–Pu pairs at 3.85 Å and in none at 4.10 Å. The spins form alternating (010) layers, 3.7 Å apart.", "This is the lowest state found from 12 collinear starts. The list's distances and energies, per Pu, are from rougher runs with fewer k-points, on the structure relaxed from parallel spins. With the two compared states relaxed and with the full k-points, this state lies 2.2 meV per Pu below parallel spins. The list leaves out further states, from +3.4 up.", "The ground state's Fermi level lies less than 0.1 eV above a gap of about 1.0 eV, with 2 electrons between them for every 22 atoms. r²SCAN puts the filled 5f levels of plutonium too high and the empty ones too low, which can close a gap. Such salts are usually insulators, so the real crystal may well have a gap.", "Spin–orbit coupling takes the ground state's density of states at the Fermi level from 0.75 to 1.07 per eV per atom. So large a change may come from a sharp peak, and is then unreliable."]}}